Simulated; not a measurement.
{"formula": "RhPd6Ag", "space_group": "P4/mmm", "property": "band gap", "method": {"name": "HSE06, without phonons or spin–orbit coupling", "program": "dft", "known_error": "In our tests HSE06 closed several narrow gaps, of up to 0.3 eV, and an optical one of 0.75 eV. A zero can also be false where the real crystal has a lower symmetry."}, "notes": ["The remaining notes are on the crystal's structure and ground state.", "r²SCAN can give a metal moments that are too large, or that the real one lacks, and can choose the wrong order."], "caution": "The crystal's structure or ground state is in some doubt; see the notes after the results.", "structure": {"cell": {"a": 3.926, "c": 7.85}, "sites": [["Rh", "1a", 0, 0, 0], ["Pd", "1c", 0.5, 0.5, 0], ["Pd", "1d", 0.5, 0.5, 0.5], ["Pd", "4i", 0, 0.5, 0.2434], ["Ag", "1b", 0, 0, 0.5]], "relaxed_in": "r²SCAN", "starting_structure": "a calculated one from the Alexandria database"}, "values": {"band_gap_eV": 0.0}, "ground_state": {"method": "r²SCAN", "program": "dft", "energy_above_hull_meV_per_atom": 38, "band_gap_eV": 0.0, "magnetic_order": "ferromagnetic"}, "notes_on_the_results": {"notes": ["Neither spin has a gap at the Fermi level in HSE06.", "The remaining notes are on the crystal's structure and ground state.", "The ground state leaves out spin–orbit coupling, which is strong on Rh, and can change or remove the moments, and with them the order and any gap."]}, "run_times": {"this_property": ["HSE06 single point with band energies (8 atoms, 128 k-points, bands at 9 k-points, spin-polarised): 56 s on 16 vCPUs (AMD EPYC).", "HSE06 single point (8 atoms, 128 k-points, spin-polarised): 31 s on 16 vCPUs (AMD EPYC).", "Together these used 23 vCPU-minutes."]}}